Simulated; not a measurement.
{"formula": "Sc3NiRh2", "space_group": "P4/mmm", "property": "electric field gradients and quadrupole couplings", "method": {"name": "r²SCAN", "program": "our DFT code", "known_error": "In our tests on 74 crystals, 83 quadrupole couplings of various elements lay typically 10% from the measured ones, and within 25% four times in five, though small ones can be far off."}, "notes": ["The gradients are for atoms at rest. Vzz is the tensor's principal value of largest size. A coupling is the size of eQVzz/h, for the isotope's tabulated quadrupole moment Q (Stone, IAEA, INDC(NDS)-0833, 2021). A site's number counts its element's sites in the structure's order.", "The gradient at Ni is less sure than the known error says. In our repeats of gradients over 0.3 × 10²¹ V/m² that passed our other checks, our DFT code's and VASP's sizes differed by over a quarter at 17 of 48 sites of Ni and 12 of 44 of Ir, against 4% of all others."], "caution": "Some of these results are doubtful; see the notes after them.", "values": {"sites": {"Sc1": {"Vzz_1e21_V_per_m2": -0.68, "asymmetry": 0.0, "Vzz_axis": "along c", "isotope": "45Sc", "quadrupole_coupling_size_MHz": 3.61, "highest_NQR_line_MHz": 0.774}, "Sc2": {"Vzz_1e21_V_per_m2": -0.09, "asymmetry": 0.0, "Vzz_axis": "along c", "isotope": "45Sc", "quadrupole_coupling_size_MHz": 0.471, "highest_NQR_line_MHz": 0.101}, "Ni": {"Vzz_1e21_V_per_m2": 0.64, "asymmetry": 0.0, "isotope": "61Ni", "quadrupole_coupling_size_MHz": 2.51, "highest_NQR_line_MHz": 1.26}, "Rh": {"Vzz_1e21_V_per_m2": 1.79, "asymmetry": 0.0}}}, "structure": {"cell": {"a": 3.181, "c": 9.631}, "sites": [["Sc", "1a", 0, 0, 0], ["Sc", "2g", 0, 0, 0.3378], ["Ni", "1d", 0.5, 0.5, 0.5], ["Rh", "2h", 0.5, 0.5, 0.1694]], "relaxed_in": "r²SCAN", "starting_structure": "a calculated one from the Alexandria database"}, "ground_state": {"method": "r²SCAN", "program": "our DFT code", "energy_above_hull_meV_per_atom": 10, "magnetic_order": "none"}, "notes_on_the_results": {"notes": ["At Sc1, a coarser mesh of k-points changes the gradient by 5%.", "At Sc2, a coarser mesh of k-points changes the gradient by 31%.", "At Ni and Rh, a coarser mesh of k-points may change the gradient by up to a quarter, or by 0.04 × 10²¹ V/m² where it is small."]}, "run_times": {"this_property": ["Our DFT code, r²SCAN single point with electric field gradients (6 atoms, 3,888 k-points): 13 s on 16 vCPUs (AMD EPYC).", "Our DFT code, r²SCAN single point with electric field gradients (6 atoms, 1,960 k-points): 19 s on 4 vCPUs (AMD EPYC).", "Together these used 4.7 vCPU-minutes."]}}